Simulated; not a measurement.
{"formula": "MgSO4", "space_group": "Pnma", "property": "surface energy and band edges", "of": {"face": "(1 1 0)", "termination": "O, with O at 0.96 Å beneath it as cut"}, "method": {"name": "r²SCAN on a slab, with HSE06 for the band edges that are marked so", "program": "dft", "known_error": "In our tests on ten faces, ionisation energies were on average 0.4 eV off in HSE06 and 0.8 in r²SCAN, and up to 1.1 and 1.7 too low (MgO), and seven faces' affinities 0.3 and 0.4 eV off on average, and up to 0.9 and 1.2; the surface energy is untested."}, "notes": ["The band edges are the crystal's own, and leave out the face's states in the gap.", "The cut isn't flat, but goes round some atoms.", "The cut breaks 11.6 Mg–O (1.98 to 2.26 Å) bonds per nm², for the two new faces together.", "The slab is bare and stoichiometric. A learned potential (PET-OMat) chose its cut and starting positions, from which r²SCAN relaxed it, with its middle held. A reconstruction may have been missed.", "The remaining notes are on the crystal's structure and ground state.", "The gap in r²SCAN is typically 20 to 30% too narrow, by our tests."], "caution": "Some of these results are doubtful; see the notes after them.", "values": {"surface_energy_J_per_m2": 0.64, "ionisation_energy_eV": 8.64, "electron_affinity_eV": 2.0, "ionisation_energy_hse06_eV": 9.55, "electron_affinity_hse06_eV": 1.71, "gap_at_face_eV": 5.52, "filled_surface_states_above_valence_top_eV": 0.75, "empty_surface_states_below_conduction_bottom_eV": 0.37, "tensile_surface_stress_averaged_over_directions_N_per_m": 0.6, "outer_atoms_move_out_from_slab_middle_A": {"O": 0.1}}, "structure": {"cell": {"a": 8.611, "b": 6.66, "c": 4.756}, "sites": [["Mg", "4a", 0, 0, 0], ["S", "4c", 0.1788, 0.25, 0.476], ["O", "4c", 0.1244, 0.25, 0.7728], ["O", "4c", 0.3529, 0.25, 0.4613], ["O", "8d", 0.1249, 0.0674, 0.3367]], "relaxed_in": "r²SCAN", "starting_structure": "a measured one from the Crystallography Open Database", "slab": {"atoms": 72, "thickness_A": 15.8, "surface_cell": {"a": 4.76, "b": 10.89, "gamma": 90.0}}}, "ground_state": {"method": "r²SCAN", "program": "dft", "energy_above_hull_meV_per_atom": 5, "magnetic_order": "none"}, "notes_on_the_results": {"notes": ["The gap is wider than any in our tests, so the band edges may be off by more than in those.", "The remaining notes are on the crystal's structure and ground state.", "The crystal lies 5 meV per atom above another structure of this formula, a measured one (COD 2300128) in space group Cmcm."]}, "run_times": {"this_property": ["The learned potential PET-OMat, first guess at the structure, which DFT may not use (24 atoms): 9 s on 4 vCPUs (Intel Xeon).", "The learned potential PET-OMat, screening and relaxations of candidate slabs, 4 runs: from 2.4 min (at most 128 atoms, 1 face) to 12 min (at most 128 atoms, 12 faces) on 16 vCPUs (AMD EPYC), summing to 23 min.", "r²SCAN relaxation in a fixed cell, 8 runs (cell with vacuum): from 26 s (48 atoms, 8 k-points, 7 steps) to 1.9 min (144 atoms, 4 k-points, 7 steps) on 16 vCPUs (Intel Xeon), summing to 7.4 min.", "r²SCAN single point, 9 runs (cell with vacuum): from 33 s (72 atoms, 10 k-points) to 99 s (144 atoms, 6 k-points) on 16 vCPUs (Intel Xeon), summing to 7.4 min.", "r²SCAN single point, 6 runs: from 18 s (24 atoms, 54 k-points) to 60 s (48 atoms, 6 k-points, cell with vacuum) on 4 vCPUs (Intel Xeon), summing to 3.6 min.", "r²SCAN single point with band energies, 4 runs (cell with vacuum): from 76 s (72 atoms, 10 k-points, bands at 18 k-points) to 4.7 min (144 atoms, 6 k-points, bands at 14 k-points) on 16 vCPUs (Intel Xeon), summing to 9.0 min.", "r²SCAN single point with band energies, 2 runs (24 atoms, bands at 1 k-point): 9 s (24 k-points) and 14 s (32 k-points) on 4 vCPUs (Intel Xeon).", "HSE06 single point with band energies (24 atoms, 24 k-points, bands at 2 k-points): 20 s on 16 vCPUs (AMD EPYC).", "HSE06 single point, 4 runs (cell with vacuum): from 79 s (48 atoms, 6 k-points) to 6.5 min (96 atoms, 4 k-points) on 16 vCPUs (Intel Xeon), summing to 11 min.", "Together these used 16 vCPU-hours.", "These runs were for 4 cuts of its faces together."]}}